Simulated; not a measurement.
{"formula": "CdUO4", "space_group": "R-3m", "property": "elastic stiffness", "method": {"name": "r²SCAN, from the stresses under strains of about 1% with the atoms relaxed, at 0 K", "program": "dft", "known_error": "In our tests of r²SCAN on semiconductors and insulators without moments, the bulk modulus was typically 6% from the measured one (167 crystals), and the shear modulus 4%, mostly too high (57)."}, "notes": ["The constants are the independent ones, in Voigt's notation, with x along a and y in the plane of a and b.", "The first three moduli are a polycrystal's, as Hill's means of Reuss's and Voigt's bounds, and they give the sound speeds and the Debye temperature. The hydrostatic bulk modulus is a single crystal's, in the limit of zero pressure. The minimum conductivity is Cahill's estimate of what vibrations alone would carry in the same solid fully disordered, at high temperature, and isn't the crystal's.", "An elastically stable crystal can still have unstable vibrations.", "The values leave out spin–orbit coupling.", "The remaining notes are on the crystal's structure and ground state.", "A real form can lie above another if it is made at high pressure or temperature. DFT can also misrank two forms, as r²SCAN puts rutile above anatase, and hcp Co above bcc.", "Where empty 5f levels set the gap, that in r²SCAN can be far narrower than a hybrid functional's, and we haven't tested it against measurement.", "With spin–orbit coupling a gap in r²SCAN is usually too narrow, so it needn't be nearer the real one than the gap without."], "caution": "The crystal's structure or ground state is in some doubt; see the notes after the results.", "structure": {"cell": {"a": 3.851, "c": 17.637}, "sites": [["Cd", "3a", 0, 0, 0], ["U", "3b", 0, 0, 0.5], ["O", "6c", 0, 0, 0.1378], ["O", "6c", 0, 0, 0.3872]], "relaxed_in": "r²SCAN", "starting_structure": "a measured one from the Crystallography Open Database"}, "values": {"bulk_modulus_GPa": 170, "shear_modulus_GPa": 49.9, "young_modulus_GPa": 136, "poisson_ratio": 0.37, "elastically_stable": true, "elastic_constants_GPa": {"C11": 252, "C12": 140, "C13": 137, "C33": 206, "C44": 60.6, "C14": 27.6}, "density_g_per_cm3": 9.12, "hydrostatic_bulk_modulus_GPa": 169, "bulk_modulus_bounds_GPa": [169, 171], "shear_modulus_bounds_GPa": [44.6, 55.2], "universal_anisotropy_index": 1.2, "bulk_over_shear_modulus": 3.4, "young_moduli_along_x_y_z_GPa": [123, 123, 111], "linear_compressibilities_along_x_y_z_per_TPa": [1.6, 1.6, 2.74], "longitudinal_sound_speed_km_per_s": 5.09, "transverse_sound_speed_km_per_s": 2.34, "mean_sound_speed_km_per_s": 2.64, "debye_temperature_K": 338, "minimum_lattice_thermal_conductivity_W_per_m_K": 1.0}, "ground_state": {"method": "r²SCAN", "program": "dft", "energy_above_hull_meV_per_atom": 17, "magnetic_order": "none"}, "notes_on_the_results": {"notes": ["The remaining notes are on the crystal's structure and ground state.", "The crystal lies 17 meV per atom above another structure of this formula, a measured one (COD 1539975) in space group Cmmm."]}, "run_times": {"this_property": ["r²SCAN relaxation in a fixed cell for the elastic constants, 5 runs (6 atoms, 256 k-points): from 9 s (1 step) to 20 s (5 steps) on 4 vCPUs (Intel Xeon), summing to 85 s."]}}